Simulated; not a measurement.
{"formula": "SrCa2HgF8", "space_group": "Pmmm", "property": "electric field gradients and quadrupole couplings", "method": {"name": "r²SCAN", "program": "dft", "known_error": "These runs use's own PAW data, which differ from the ground state's."}, "notes": ["The gradients are for atoms at rest. Vzz is the tensor's principal value of largest size. A coupling is the size of eQVzz/h, for the isotope's tabulated quadrupole moment Q (Stone, IAEA, INDC(NDS)-0833, 2021). A site's number counts its element's sites in the structure's order.", "Spin–orbit coupling is left out, which can move the gradients at and beside Hg. In our tests it moved some heavy elements' by next to nothing, and Bi's in Bi₂Se₃ by over half.", "We haven't compared a gradient at Hg with measurement, so the known error doesn't cover it.", "The remaining notes are on the crystal's structure and ground state.", "The gap of a halide in r²SCAN is typically 25 to 35% too narrow, by our tests.", "With spin–orbit coupling a gap in r²SCAN is usually too narrow, so it needn't be nearer the real one than the gap without."], "structure": {"cell": {"a": 3.93, "b": 5.586, "c": 7.826}, "sites": [["Sr", "1a", 0, 0, 0], ["Ca", "2t", 0.5, 0.5, 0.2541], ["Hg", "1c", 0, 0, 0.5], ["F", "2o", 0.5, 0.2642, 0], ["F", "2p", 0.5, 0.2547, 0.5], ["F", "4u", 0, 0.2601, 0.256]], "relaxed_in": "r²SCAN", "starting_structure": "a calculated one from the Alexandria database"}, "values": {"sites": {"Sr": {"Vzz_1e21_V_per_m2": -1.73, "asymmetry": 0.26, "isotope": "87Sr", "quadrupole_coupling_size_MHz": 12.8, "highest_NQR_line_MHz": 2.12}, "Ca": {"Vzz_1e21_V_per_m2": 0.46, "asymmetry": 0.27, "isotope": "43Ca", "quadrupole_coupling_size_MHz": 0.453, "highest_NQR_line_MHz": 0.096}, "Hg": {"Vzz_1e21_V_per_m2": -2.79, "asymmetry": 0.62, "Vzz_axis": "along b", "isotope": "201Hg", "quadrupole_coupling_size_MHz": 26.1, "highest_NQR_line_MHz": 13.9}, "F1": {"Vzz_1e21_V_per_m2": 1.06, "asymmetry": 0.43}, "F2": {"Vzz_1e21_V_per_m2": -2.88, "asymmetry": 0.5}, "F3": {"Vzz_1e21_V_per_m2": 3.49, "asymmetry": 0.37}}}, "ground_state": {"method": "r²SCAN", "program": "dft", "energy_above_hull_meV_per_atom": 10, "magnetic_order": "none"}, "run_times": {"this_property": ["r²SCAN single point with electric field gradients (12 atoms, 210 k-points): 23 s on 4 vCPUs (Intel Xeon)."]}}